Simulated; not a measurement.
{"guest": "N", "face": "NiSi(010)", "about": "N in place of Ni, from the face inwards. That bears on whether it gathers at the face of a growing film of NiSi, or is buried in it. The face was cut from the crystal with a = 5.16, b = 3.36, c = 5.60 Å, with Ni and Si outermost.", "method": "Plane-wave PAW DFT in VASP 6.6.1, with its usual datasets at 450 eV. rev-vdW-DF2 made the structures, from the proposals of the learned potential PET-MAD. RPBE, BEEF-vdW and r²SCAN+rVV10 are single points on those, with all lengths scaled to each one's own lattice. The face is an ideal one, in a small cell with no other defect, and energies are electronic unless they say otherwise. The slab is Ni28Si28, 10.0 Å thick with its lowest 16 atoms held, in a cell of 0.58 nm² by 23.6 Å. Its k-mesh is 3×3 for structures and 5×5 for energies, which are extrapolated from a Gaussian smearing of 0.2 eV, and have a dipole correction. The slab's runs have no spin, and each state was tested for a magnet from one start in rev-vdW-DF2. Against rev-vdW-DF2's, lengths are +1.0% in RPBE, +0.5% in BEEF-vdW, -0.8% in r²SCAN+rVV10. The guest is counted from NH3 less 3/2 H2, in the gas, and the atom that it replaces from ferromagnetic solid Ni, which needn't be in equilibrium with this compound.", "search": "One Ni atom was replaced in each of 4 of its planes. At each site, PET-MAD relaxed 32 starts up to 1.5 Å off the site, and DFT the lowest one or two that stayed within 2.4 Å of it and left the other atoms on theirs. Any structure in which whole planes of the film had slid was set aside, even if lower, since these values are for the unfaulted film. The guest may be lower between the atoms, on top of the face, or where a neighbour has filled the site, none of which is sought here, and nor is any barrier.", "known_errors": ["Our check against measurements, mostly quoted ones, had only lone atoms in pure metals, with no halogen and only two on a lattice site. It added the interstitials' zero-point energies. For the deepest H's energy against the enthalpy of solution in the bulk, in 14 cases (H), rev-vdW-DF2 was off by a mean 0.11 eV (24% of their mean size), and by 21% in the changes between them, which met our mark. The first figure is 42% in RPBE, 52% in BEEF-vdW and 23% in r²SCAN+rVV10. For the face's state against the deepest, beside the enthalpy of segregation, in 15 cases (C, S, Si and H), rev-vdW-DF2 was off by a mean 0.29 eV (23% of their mean size), and by 56% in the changes between them, which missed our mark. The first figure is 25% in RPBE, 25% in BEEF-vdW and 30% in r²SCAN+rVV10. Those on a lattice site were off by 0.70 eV (50%) and 0.75 eV (79%), against measurements that we had marked beforehand as weak.", "In random samples, the differences between a case's states and tops moved by a mean 0.01 eV (1% of their mean size) and at most 0.10 eV, in 174 cases, with two more k-points each way in rev-vdW-DF2. Lone atoms' formation energies then moved by a mean 0.01 eV (1% of their mean size) and at most 0.14 eV, in 171 cases. The Bader charges' grid wasn't tested.", "Our DFT code, a second code with its own datasets, differed on the energies between states and tops by a mean 0.02 eV (1% of their mean size) and at most 0.14 eV, in 122 cases, and in r²SCAN+rVV10 by a mean 0.02 eV (1% of their mean size) and at most 0.15 eV, in 122 cases. It didn't repeat the formation energies.", "On lattice sites, a larger slab moved those differences in rev-vdW-DF2 by a mean 0.11 eV (13% of their mean size) and at most 0.53 eV, in 18 cases, and the formation energies by a mean 0.09 eV (5% of their mean size) and at most 0.59 eV, in 20 cases.", "Between the atoms, a larger slab moved those differences in rev-vdW-DF2 by a mean 0.08 eV (4% of their mean size) and at most 0.37 eV, in 9 cases, and the formation energies by a mean 0.05 eV (4% of their mean size) and at most 0.20 eV, in 9 cases.", "With three times the starts, on the same potential, 1 of 119 states and 1 of 15 tops were new or over 0.05 eV lower."], "sites": [{"site_under_the_outermost_atoms_Å": 0.1, "the_guest_lies": "beside or over the vacancy, rather than in it", "formation_energy_eV": {"rev-vdW-DF2": 0.96, "RPBE": 1.37, "BEEF-vdW": 1.06, "r²SCAN+rVV10": 1.01, "range": "0.41 eV, 37% of their mean size", "signs": "agree"}, "energy_over_that_at_5.0_Å_eV": {"rev-vdW-DF2": -1.74, "RPBE": -1.86, "BEEF-vdW": -1.94, "r²SCAN+rVV10": -1.92, "range": "0.20 eV, 11% of their mean size", "signs": "agree"}, "in_rev-vdW-DF2": {"move_off_the_site_Å": 2.06, "height_over_the_clean_face's_outermost_atoms_Å": 0.45, "nearest_neighbours_Å": {"Si": [1.7, 1.73]}, "bader_charge_e": -1.88, "largest_move_of_a_film_atom_Å": 0.17, "it_and_its_neighbours_Å": "N 0.00 0.00 0.45; Si 1.48 0.72 0.02; Si -1.65 0.34 0.07"}}, {"site_under_the_outermost_atoms_Å": 1.6, "the_guest_lies": "beside or over the vacancy, rather than in it", "formation_energy_eV": {"rev-vdW-DF2": 1.05, "RPBE": 1.45, "BEEF-vdW": 1.19, "r²SCAN+rVV10": 1.1, "range": "0.40 eV, 33% of their mean size", "signs": "agree"}, "energy_over_that_at_5.0_Å_eV": {"rev-vdW-DF2": -1.65, "RPBE": -1.78, "BEEF-vdW": -1.81, "r²SCAN+rVV10": -1.84, "range": "0.19 eV, 11% of their mean size", "signs": "agree"}, "in_rev-vdW-DF2": {"move_off_the_site_Å": 2.02, "height_over_the_clean_face's_outermost_atoms_Å": 0.37, "nearest_neighbours_Å": {"Si": [1.72, 1.74], "Ni": [1.98]}, "bader_charge_e": -1.89, "largest_move_of_a_film_atom_Å": 0.23, "it_and_its_neighbours_Å": "N 0.00 0.00 0.37; Si 0.84 1.45 -0.01; Si 0.36 -1.61 -0.18; Ni -1.55 1.16 -0.07"}}, {"site_under_the_outermost_atoms_Å": 3.3, "the_guest_lies": "beside or over the vacancy, rather than in it", "formation_energy_eV": {"rev-vdW-DF2": 2.43, "RPBE": 2.95, "BEEF-vdW": 2.72, "r²SCAN+rVV10": 2.63, "range": "0.52 eV, 19% of their mean size", "signs": "agree"}, "energy_over_that_at_5.0_Å_eV": {"rev-vdW-DF2": -0.27, "RPBE": -0.28, "BEEF-vdW": -0.28, "r²SCAN+rVV10": -0.3, "range": "0.03 eV, 11% of their mean size", "signs": "agree"}, "in_rev-vdW-DF2": {"move_off_the_site_Å": 1.07, "height_over_the_clean_face's_outermost_atoms_Å": -3.29, "nearest_neighbours_Å": {"Si": [1.81, 1.83, 1.83], "Ni": [1.95]}, "bader_charge_e": -2.09, "largest_move_of_a_film_atom_Å": 0.42, "it_and_its_neighbours_Å": "N 0.00 0.00 -3.29; Si 1.50 -1.02 -3.28; Si -0.68 0.62 -1.72; Si -0.66 0.58 -4.89; Ni 0.95 1.70 -3.34"}}, {"site_under_the_outermost_atoms_Å": 5.0, "the_guest_lies": "beside or over the vacancy, rather than in it", "formation_energy_eV": {"rev-vdW-DF2": 2.7, "RPBE": 3.23, "BEEF-vdW": 3.0, "r²SCAN+rVV10": 2.93, "range": "0.53 eV, 18% of their mean size", "signs": "agree"}, "in_rev-vdW-DF2": {"move_off_the_site_Å": 1.08, "height_over_the_clean_face's_outermost_atoms_Å": -5.0, "nearest_neighbours_Å": {"Si": [1.81, 1.83, 1.84], "Ni": [1.94]}, "bader_charge_e": -2.09, "largest_move_of_a_film_atom_Å": 0.37, "it_and_its_neighbours_Å": "N 0.00 0.00 -5.00; Si -1.53 0.96 -4.96; Si 0.67 -0.59 -3.39; Si 0.64 -0.59 -6.61; Ni -0.96 -1.69 -4.98"}}], "run_times": ["rev-vdW-DF2 single points on a crystal at several volumes in VASP, 2 runs (1 to 8 atoms): 356 to 1,259 s each on 16 vCPUs (AMD EPYC).", "RPBE single points on a crystal at several volumes in VASP, 2 runs (1 to 8 atoms): 41 to 200 s each on 16 vCPUs (AMD EPYC).", "BEEF-vdW single points on a crystal at several volumes in VASP, 2 runs (1 to 8 atoms): 380 to 592 s each on 16 vCPUs (AMD EPYC).", "r²SCAN+rVV10 single points on a crystal at several volumes in VASP, 2 runs (1 to 8 atoms): 106 to 719 s each on 16 vCPUs (AMD EPYC).", "a search with the learned potential PET-MAD, 5 runs (56 atoms): 50 to 99 s each on 16 vCPUs (AMD EPYC, Intel Xeon).", "rev-vdW-DF2 relaxation of a slab in VASP, with the learned potential PET-MAD choosing the steps, 8 runs (56 atoms): 355 to 787 s each on 16 vCPUs (AMD EPYC, Intel Xeon).", "rev-vdW-DF2 single point on a slab in VASP, with Bader's charges by critic2, 6 runs (56 atoms): 384 to 908 s each on 16 vCPUs (AMD EPYC, Intel Xeon).", "RPBE, BEEF-vdW and r²SCAN+rVV10 single points on a slab in VASP, 5 runs (56 atoms): 1,747 to 2,139 s each on 16 vCPUs (AMD EPYC, Intel Xeon).", "rev-vdW-DF2 test for spin in VASP, 5 runs (56 atoms): 1,442 to 4,952 s each on 16 vCPUs (AMD EPYC).", "rev-vdW-DF2 relaxation of a molecule, and its single points in four functionals, in VASP, 2 runs (2 to 4 atoms): 132 to 197 s each on 16 vCPUs (AMD EPYC, Intel Xeon)."]}